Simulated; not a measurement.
{"formula": "AgXeF9", "space_group": "I4/m", "property": "effective masses", "method": {"name": "r²SCAN+rVV10 without spin–orbit coupling or phonons, as the bare bands' conductivity masses, averaged over each edge's carriers at 300 K", "program": "The DFT code and BoltzTraP2 26.3.1"}, "notes": ["A carrier's mass is the harmonic mean over directions.", "The distance to the next band is the least at one k-point, among the states within 0.1 eV of the edge.", "Values are capped at 50 mₑ. A heavier mass is only rough, and the interpolation's noise can make it far too light.", "Coordinates of k are in the reciprocal axes of the conventional cell.", "The remaining notes are on the crystal's structure and ground state.", "r²SCAN+rVV10 puts Cu's and Ag's filled d levels too high, so such a compound's gap is typically 1 to 2 eV too narrow, and can close."], "caution": "Some of these results are doubtful; see the notes after them.", "structure": {"cell": {"a": 5.499, "c": 20.096}, "sites": [["Ag", "4c", 0, 0.5, 0], ["Xe", "4e", 0, 0, 0.1545], ["F", "4e", 0, 0, 0.2467], ["F", "16i", 0.137, 0.3035, 0.1743], ["F", "16i", 0.1616, 0.6963, 0.0657]], "relaxed_in": "r²SCAN+rVV10", "starting_structure": "a calculated one from the Materials Project"}, "values": {"electron_mass_mₑ": 20, "electron_masses_by_direction_mₑ": {"in the ab plane": 14, "along c": "over 50"}, "electron_density_of_states_mass_mₑ": 20, "effective_density_of_conduction_states_at_300_K_per_cm3": 2.3e+21, "conduction_bottom_at": "zone-boundary point k = (0.5, 0, 0.5)", "distance_to_the_next_conduction_band_eV": 0.0, "hole_mass_mₑ": 4.7, "hole_masses_by_direction_mₑ": {"in the ab plane": 3.1, "along c": "over 50"}, "hole_density_of_states_mass_mₑ": 5.4, "effective_density_of_valence_states_at_300_K_per_cm3": 3.1e+20, "valence_top_at": "zone-boundary point k = (0, 0, 1)", "distance_to_the_next_valence_band_eV": 0.09}, "ground_state": {"method": "r²SCAN+rVV10", "program": "dft", "energy_above_hull_meV_per_atom": 0, "magnetic_order": "none"}, "notes_on_the_results": {"notes": ["Electrons, whose edge lies at the zone-boundary point k = (0.5, 0, 0.5): 13.7 mₑ in the ab plane and 1300 along c, with a harmonic mean of 20.5. Their density-of-states mass, with all bands and valleys, is 20.2 mₑ. At the edge's own wavevector, the next band lies 0.11 eV higher. Among the states within 0.1 eV of the edge, that vertical distance falls to zero.", "Holes, whose edge lies at the zone-boundary point k = (0, 0, 1): 3.15 mₑ in the ab plane and 16000 along c, with a harmonic mean of 4.73. Their density-of-states mass, with all bands and valleys, is 5.35 mₑ. At the edge's own wavevector, the next band lies 0.13 eV lower. Among the states within 0.1 eV of the edge, that vertical distance falls to about 0.09 eV.", "The gap of these bands, 1.99 eV, is well under HSE06's with spin–orbit coupling, 3.56, so their edges may be other states than the real ones, or have other shapes."], "on_the_method": {"known_error": "We have no test on crystals of molecules or on bands as narrow as its electrons' and holes', whose masses depend strongly on the functional, and whose real carriers often hop as small polarons."}}, "run_times": {"this_property": ["r²SCAN+rVV10 single point with band energies, 4 runs (22 atoms, 36 k-points): from 6 s (bands at 40 k-points) to 23 s (bands at 320 k-points) on 16 vCPUs (AMD EPYC), summing to 64 s.", "r²SCAN+rVV10 single point with band energies (22 atoms, 36 k-points, bands at 1 k-point): 8 s on 4 vCPUs (AMD EPYC).", "BoltzTraP2, band interpolation and Boltzmann transport (22 atoms, 6 bands, 254 irreducible k-points): 5 s on 4 vCPUs (AMD EPYC).", "Together these used 18 vCPU-minutes."]}}